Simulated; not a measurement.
{"step": "Ni(tmeda)Cl2* + AlCl3* → Ni(tmeda)Cl* + AlCl4*", "abbreviations": {"tmeda": "tetramethylethylenediamine, C6H16N2"}, "face": "NiAl(100)", "about": "Part of a network of reactions for the thermal atomic layer deposition of NiAl on itself. The slab was cut from the crystal at rev-vdW-DF2's lattice (a = 2.881 Å), and is 8.6 Å thick, with its lowest 57% of atoms held and Al outermost. In rev-vdW-DF2 its surface energy is 26% above that of the lowest face that was tried, (110), at chemical potentials midway between those of the film's equilibria with its two neighbouring solids. In rev-vdW-DF2's tests of this slab with Cl, CO and an adatom, a finer k-mesh than the energies' moved an energy of adsorption by up to 0.02 eV (1.4%), a wider cell (where the site was the same) by 0.007 eV (0.4%), and more held layers by 0.03 eV (1.9%), where the percentages are of those energies' mean size.", "method": "Plane-wave PAW DFT in our DFT code. rev-vdW-DF2 made the structures and vibrations, from starts that learned potentials proposed, and r²SCAN+rVV10, optB88-vdW and RPBE are single points on those structures. optB88-vdW is close kin to rev-vdW-DF2, so their agreement shows little, and RPBE has no dispersion, so it binds large fragments too weakly. A star marks what is adsorbed. Each fragment is alone in its cell on a clean face, where a film that grows is crowded and rough. Energies are electronic, with no zero-point energy unless they say so. The slab is Al72Ni54, with its lowest 72 atoms held, in a cell of 1.49 nm² by 30 Å, with a dipole correction. Its k-mesh is 2×2 shifted for structures and 3×3 shifted for energies, which are extrapolated from a Gaussian smearing of 0.2 eV. Each energy had a search for lower electronic states. rev-vdW-DF2's also tested for a magnet, and the other methods have spin only where it found one. Wavenumbers are with the slab held still, so by the reduced mass the stretch of a bond to one of its atoms is too low, by up to about half where that atom is much the lighter. Reactants and products are each at their lowest found, and apart, from runs that aren't among those timed here. For a metal complex that any cycle doses, a whole silane, H2, O2, O3 and N2O, that is only among the forms in which it lands from the gas. Atoms count as bonded within 1.22 times the sum of their covalent radii plus 0.1 Å, and hollows of different stacking aren't told apart.", "search": "The learned potential PET-MAD began 36 scans and 80 guesses with the bonds half made, and refined the lowest. Another learned potential climbed from 32 copies of the lowest tops. A second search began from a low pose of Ni(tmeda)Cl2* that DFT had relaxed. DFT tried 6 of the lowest paths, and a lower one may exist. Moves between sites and conformers are taken to be faster than the step. One calculator jumped between all these structures, which is the likely cause of any warning on its trajectory's energy.", "known_errors": ["Against 15 barriers of small molecules on Ru, Rh, Ir and NiAl, derived from measurements (three are those of functionals that match molecular beams, one of them RPBE), the mean absolute error was 0.41 eV (46% of the mean size) in rev-vdW-DF2, 0.50 (55%) in r²SCAN+rVV10, 0.35 (39%) in optB88-vdW and 0.16 (18%) in RPBE. On average rev-vdW-DF2 put the 7 from the gas 0.56 eV (77%) too low, the 5 splittings on the surface 0.29 eV (31%) too low and the 3 recombinations 0.28 eV (22%) too high. In rev-vdW-DF2, 29 differences between them of over 0.2 eV (0.87 on average) were 58% off, and 86% had the right sign. So rev-vdW-DF2 missed our pass mark (0.2 eV and 25%, with differences under 50% off and 85% right in sign). RPBE met it. Trends between faces are barely tested. No measured case had a halogen, a precursor or a large ligand, or was on Mo or a silicide.", "In all 26 whole reactions that were checked against tabulated enthalpies (of metal halides, carbonyls and RuO₄), all four methods put the way from the gaseous precursor to the film too far uphill, by a mean 1.6 to 1.9 eV a molecule (47% to 57% of the mean size). Their spread doesn't show this error, and how it's shared among the steps is unknown.", "A random 162 steps were searched again on PET-MAD alone, about three times as hard and from another seed. In rev-vdW-DF2 its top was over 0.1 eV lower (about 14% of a typical barrier) in 24, and that much higher in 11. Only 10 of the lower ones were converged saddles that lead to the products, and those were at most 0.5 eV lower.", "As a test of the program alone, VASP made r²SCAN+rVV10 single points on the same structures for 1099 steps of smaller fragments without spin. Its barriers differed from our DFT code's by a mean 0.004 eV (0.6% of their mean size), and by at most 0.03."], "outcome": "The top is a saddle that was converged on DFT's forces, with a negative curvature along its mode. DFT relaxations from its two sides gave the structures before and after it. Those could stop at 0.05 eV/Å, so either may be a shelf and no true minimum. The Ni–Cl distance is already 2.67 Å in the minimum before this saddle, which is past what counts as a bond. DFT also followed that first stretch, and its top lies 0.06 eV lower in rev-vdW-DF2, though that is no converged saddle.", "top_above_the_reactants_eV": {"rev-vdW-DF2": 0.24, "r²SCAN+rVV10": 0.28, "optB88-vdW": 0.23, "RPBE": 0.43, "range": "0.20 eV, 68% of their mean size (0.05 eV without RPBE)"}, "reaction_energy_eV": {"rev-vdW-DF2": 0.08, "r²SCAN+rVV10": 0.15, "optB88-vdW": 0.11, "RPBE": 0.11, "range": "0.07 eV, 62% of their mean size (0.07 eV without RPBE)", "signs": "agree"}, "rates": {"about": "By transition-state theory, at kT/h over the highest in free energy of the top and the two sides, with no tunnelling, diffusion or count of equivalent paths. Where two fragments meet, a constant is per site, and is to be multiplied by both coverages. The adsorbate's atoms vibrate harmonically on a rigid slab, with imaginary modes and those under 50 cm⁻¹ raised to that, which understates the entropy of what is loosely bound.", "°C": [200, 300, 400], "forward": {"rev-vdW-DF2_zero_point_change_to_the_top_eV": -0.01, "rev-vdW-DF2_prefactor_over_the_top_at_300_°C_per_s": "2.2e+12", "log10_rate_constant_per_s": {"rev-vdW-DF2": [10.0, 10.4, 10.7], "r²SCAN+rVV10": [9.5, 10.0, 10.4], "optB88-vdW": [10.0, 10.4, 10.7], "RPBE": [8.0, 8.7, 9.3], "range": [2.0, 1.7, 1.4], "range_without_RPBE": [0.5, 0.4, 0.3]}}, "backward": {"rev-vdW-DF2_zero_point_change_to_the_top_eV": -0.02, "rev-vdW-DF2_prefactor_over_the_top_at_300_°C_per_s": "4.3e+12", "log10_rate_constant_per_s": {"rev-vdW-DF2": [11.1, 11.4, 11.6], "r²SCAN+rVV10": [11.4, 11.7, 11.8], "optB88-vdW": [11.5, 11.7, 11.9], "RPBE": [9.4, 10.0, 10.4], "range": [2.1, 1.7, 1.5], "range_without_RPBE": [0.4, 0.3, 0.3]}}}, "in_rev-vdW-DF2": {"apart": {"Ni(tmeda)Cl2*": "Ni to 4 Al; N to 1 Al; Cl to 1 Al (×2)", "AlCl3*": "Al to 1 Al; Cl to 1 Al (×2)", "AlCl4*": "Al to 1 Al; Cl to 1 Al (×3)", "Ni(tmeda)Cl*": "Ni to 4 Al and 1 Ni; N to 1 Al; Cl to 1 Al"}, "along_the_path": {"before": {"eV_against_the_top_on_the_structures_mesh": -0.06, "parting_Ni1–Cl26_Å": 2.67, "forming_Cl26–Al28_Å": 4.24, "bonded": "Ni to 4 Al; N to 1 Al; Cl to 1 Al (×4); Al to 1 Al"}, "top": {"eV_against_the_top_on_the_structures_mesh": 0.0, "parting_Ni1–Cl26_Å": 3.27, "forming_Cl26–Al28_Å": 3.71, "bonded": "Ni to 4 Al and 1 Ni; N to 1 Al; Cl to 1 Al (×4); Al to 1 Al"}, "after": {"eV_against_the_top_on_the_structures_mesh": -0.22, "parting_Ni1–Cl26_Å": 4.36, "forming_Cl26–Al28_Å": 2.53, "bonded": "Ni to 4 Al; N to 1 Al; Cl to 1 Al (×4); Al to 1 Al"}}, "at_the_top": {"bonds_to_the_slab_Å": {"Ni1–Al(s)": [2.35, 2.39, 2.58, 2.61], "Ni1–Ni(s)": [2.74], "N17–Al(s)": [2.26], "Cl26–Al(s)": [2.32], "Cl27–Al(s)": [2.26], "Al28–Al(s)": [2.58], "Cl29–Al(s)": [2.39], "Cl31–Al(s)": [2.38]}, "own_bonds_Å": {"Ni1–N6": 2.1, "C2–N6": 1.48, "N6–C7": 1.49, "N6–C11": 1.49, "C11–C14": 1.52, "C14–N17": 1.5, "N17–C18": 1.49, "N17–C22": 1.49, "Ni1–Cl27": 2.43, "Al28–Cl29": 2.35, "Al28–Cl30": 2.14, "Al28–Cl31": 2.44}, "bader_charge_e": -3.9, "bader_charges_e": {"Ni1": -0.79, "C2": 0.29, "N6": -0.92, "C7": 0.28, "C11": 0.29, "C14": 0.27, "N17": -1.08, "C18": 0.26, "C22": 0.27, "Cl26": -0.83, "Cl27": -0.78, "Al28": 1.15, "Cl29": -0.89, "Cl30": -0.81, "Cl31": -0.88}, "work_function_eV": {"clean": 4.24, "with_it": 3.64}, "d_band_centre_of_the_bonded_atoms_when_clean_eV": -1.97, "largest_move_of_a_slab_atom_Å": 0.17, "wavenumbers_cm-1": "48i 46 57 62 66 69 73 81 88 107 111 115 135 140 145 154 162 163 168 175 196 200 216 219 222 244 254 262 266 284 293 296 308 336 341 348 437 451 473 489 495 520 779 801 844 949 966 988 1000 1047 1053 1075 1088 1114 1127 1166 1173 1208 1219 1262 1291 1329 1372 1383 1391 1405 1410 1418 1420 1423 1427 1436 1438 1439 1447 1449 1457 2864 2877 2893 2901 2902 2902 2907 2932 2970 2982 2986 3005 3016 3021 3039 3060", "structure_Å": "Ni1 0.00 0.00 1.39; C2 0.37 0.12 4.35; H3 1.17 -0.61 4.23; H4 0.54 0.71 5.28; H5 -0.58 -0.42 4.43; N6 0.32 1.04 3.19; C7 -0.83 1.96 3.40; H8 -1.77 1.39 3.37; H9 -0.84 2.73 2.61; H10 -0.73 2.46 4.38; C11 1.55 1.87 3.13; H12 1.58 2.51 4.04; H13 1.46 2.53 2.26; C14 2.83 1.04 3.03; H15 2.65 0.13 2.43; H16 3.14 0.71 4.04; N17 3.99 1.76 2.41; C18 5.20 0.98 2.79; H19 5.31 0.97 3.89; H20 5.10 -0.06 2.43; H21 6.09 1.44 2.34; C22 4.14 3.11 3.03; H23 5.08 3.56 2.68; H24 4.17 3.02 4.13; H25 3.32 3.77 2.72; Cl26 -3.11 -0.70 2.12; Cl27 0.07 -2.26 2.28; Al28 -3.35 -4.39 2.40; Cl29 -4.03 -6.65 2.32; Cl30 -2.90 -3.99 4.44; Cl31 -5.72 -3.81 2.32; Ni(s) -0.19 -0.22 -1.34; Al(s) -0.14 1.85 -0.05; Al(s) 1.88 -0.19 -0.07; Al(s) -2.20 -0.17 0.05; Al(s) -0.14 -2.23 0.03; Al(s) 3.89 1.91 0.16; Al(s) -2.23 -4.22 0.08; Al(s) -4.19 -6.33 -0.04; Al(s) -6.22 -4.23 0.04"}}, "notes": ["Whatever has over nine atoms other than H is in a wider cell than the rest. Each energy is taken against its own cell's clean slab."], "run_times": ["a search for a fragment's poses with the learned potential PET-MAD (153 atoms): 1,703 s on 16 vCPUs (AMD EPYC).", "a search for a step's saddles with the learned potential PET-MAD, 2 runs (157 atoms): 3,399 to 4,825 s each on 16 vCPUs (Intel Xeon).", "rev-vdW-DF2 search for a saddle and its ends in our DFT code, with the learned potential PET-MAD choosing the steps, 3 runs (157 atoms): 412 to 21,400 s each on 16 vCPUs (AMD EPYC, Intel Xeon).", "rev-vdW-DF2 relaxation of a slab in our DFT code (126 atoms): 69 s on 16 vCPUs (Intel Xeon).", "rev-vdW-DF2 single point on a slab in our DFT code, with a search for lower electronic states, 3 runs (126 to 157 atoms): 56 to 2,058 s each on 16 vCPUs (Intel Xeon).", "r²SCAN+rVV10 single point on a slab in our DFT code, with a search for lower electronic states, 2 runs (126 to 157 atoms): 351 to 869 s each on 16 vCPUs (AMD EPYC, Intel Xeon).", "optB88-vdW single point on a slab in our DFT code, with a search for lower electronic states, 2 runs (126 to 157 atoms): 190 to 435 s each on 16 vCPUs (Intel Xeon).", "RPBE single point on a slab in our DFT code, with a search for lower electronic states, 2 runs (126 to 157 atoms): 76 to 215 s each on 16 vCPUs (AMD EPYC, Intel Xeon).", "searches for saddles and their ends with a learned potential, and not DFT (157 atoms): 34 s on one shared H100.", "rev-vdW-DF2 force constants of an adsorbate by finite differences in our DFT code, 6 runs (157 atoms): 1,056 to 5,050 s each on 16 vCPUs (AMD EPYC, Intel Xeon)."]}